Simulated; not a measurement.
{"formula": "Ba3Au4Sn4", "space_group": "Immm", "property": "electric field gradients and quadrupole couplings", "method": {"name": "r²SCAN", "program": "dft", "known_error": "These runs use's own PAW data, which differ from the ground state's."}, "notes": ["The gradients are for atoms at rest. Vzz is the tensor's principal value of largest size. A coupling is the size of eQVzz/h, for the isotope's tabulated quadrupole moment Q (Stone, IAEA, INDC(NDS)-0833, 2021). A site's number counts its element's sites in the structure's order.", "Spin–orbit coupling is left out, which can move the gradients at and beside Au and Sn. In our tests it moved some heavy elements' by next to nothing, and Bi's in Bi₂Se₃ by over half.", "At Ba1, Ba2, Sn1 and Sn2, a coarser mesh of k-points may change the gradient by up to a quarter, or by 0.04 × 10²¹ V/m² where it is small."], "structure": {"cell": {"a": 4.784, "b": 4.784, "c": 28.102}, "sites": [["Ba", "2a", 0, 0, 0], ["Ba", "4j", 0.5, 0, 0.3526], ["Au", "4i", 0, 0, 0.4497], ["Au", "4j", 0.5, 0, 0.1954], ["Sn", "4i", 0, 0, 0.2503], ["Sn", "4j", 0.5, 0, 0.0974]], "relaxed_in": "r²SCAN", "starting_structure": "a calculated one from the Alexandria database"}, "values": {"sites": {"Ba1": {"Vzz_1e21_V_per_m2": 10.5, "asymmetry": 0.12, "isotope": "137Ba", "quadrupole_coupling_size_MHz": 59.7, "highest_NQR_line_MHz": 29.9}, "Ba2": {"Vzz_1e21_V_per_m2": 5.45, "asymmetry": 0.24, "isotope": "137Ba", "quadrupole_coupling_size_MHz": 31.1, "highest_NQR_line_MHz": 15.7}, "Au1": {"Vzz_1e21_V_per_m2": 35.3, "asymmetry": 0.32, "Vzz_axis": "along a", "isotope": "197Au", "quadrupole_coupling_size_MHz": 467, "highest_NQR_line_MHz": 238}, "Au2": {"Vzz_1e21_V_per_m2": -5.04, "asymmetry": 0.39, "Vzz_axis": "along c (towards a neighbouring Sn)", "isotope": "197Au", "quadrupole_coupling_size_MHz": 66.7, "highest_NQR_line_MHz": 34.2}, "Sn1": {"Vzz_1e21_V_per_m2": -13.9, "asymmetry": 0.07}, "Sn2": {"Vzz_1e21_V_per_m2": -2.26, "asymmetry": 0.12}}}, "ground_state": {"method": "r²SCAN", "program": "dft", "energy_above_hull_meV_per_atom": 35, "magnetic_order": "none"}, "notes_on_the_results": {"notes": ["By Löwdin's projections in the DFT code, Au1's d orbitals hold 9.69 electrons, and dxy + dx²−y² − (dxz + dyz)/2 − dz² is −0.05, with z along the axis of Vzz; Au2's d orbitals hold 9.61 electrons, and dxy + dx²−y² − (dxz + dyz)/2 − dz² is 0.00, with z along the axis of Vzz. These counts move charge from anions to cations, so they compare only between sites with like neighbours, and to about 0.03 electron. A positive imbalance makes Vzz more positive, but uneven p orbitals, which aren't counted, often outweigh it.", "The gradient at Au1 and Au2 is less sure than the known error says. Those of linear gold(I) were 11 to 38% too small, and those of square-planar gold(III) up to 1.9 mm/s off, most of all where the measured one is near zero."]}, "run_times": {"this_property": ["r²SCAN single point with electric field gradients (11 atoms, 675 k-points): 1.8 min on 4 vCPUs (Intel Xeon).", "r²SCAN single point with electric field gradients on a coarser k-mesh as a check (11 atoms, 288 k-points): 76 s on 4 vCPUs (Intel Xeon).", "r²SCAN single point (11 atoms, 288 k-points): 53 s on 4 vCPUs (AMD EPYC).", "Together these used 16 vCPU-minutes."]}}